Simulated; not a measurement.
{"formula": "RaSrS2", "space_group": "R-3m", "property": "relaxed structure and formation energy", "method": {"name": "r²SCAN+rVV10", "program": "dft", "known_error": "On compounds with a large volume per atom in our tests, it missed measured formation enthalpies by 0.06 eV per atom and volumes by 1.7% on average."}, "notes": ["A learned potential took the relaxation's first steps, and DFT finished it. No distortion of lower symmetry was looked for, except any that an order of spins or orbitals brings, so the crystal may be unstable against one.", "The values with spin–orbit coupling rest on a further run, with no atom moved. All the others leave it out.", "The hull is built from a list of measured and predicted phases of these elements, in the same method. Most of those were relaxed by a learned potential and then loosely by DFT, which in a few left the potential's cell as it was.", "The formation energy is relative to bcc Ra, fcc Sr (ferromagnetic in r²SCAN+rVV10, unlike the real metal; the moments lower that metal by about 8 meV per Sr atom) and orthorhombic S₈.", "Our list of phases has no other structure of this formula, so none was compared.", "Nearly all the compounds of Ra from which the hull is built are copies of like elements' compounds, so a missing competing phase is likelier than usual.", "Radium has no stable isotope, so this crystal is radioactive.", "The gap in r²SCAN+rVV10 is typically 20 to 30% too narrow, by our tests."], "values": {"formation_energy_eV_per_atom": -2.361, "energy_above_hull_meV_per_atom": 28, "cohesive_energy_eV_per_atom": 4.8, "band_gap_eV": 2.66, "gap_is_direct": false, "least_direct_gap_eV": 2.88, "density_g_per_cm3": 5.02, "volume_Å3_per_atom": 31.27, "magnetic_order": "none", "formation_energy_with_spin_orbit_eV_per_atom": -2.362, "band_gap_with_spin_orbit_eV": 2.62, "least_direct_gap_with_spin_orbit_eV": 2.8, "dimensions_of_bonding": 3, "is_polar": false, "nearest_neighbours_Å": {"Sr–S": 3.06, "Ra–S": 3.25}, "neighbours": {"Ra": "6 S at 3.25 Å [RaS₆ octahedron, angles 86 to 94°]", "Sr": "6 S at 3.06 Å [SrS₆ octahedron, angles 87 to 93°]", "S": "3 Sr at 3.06 Å and 3 Ra at 3.25 Å"}, "lowest_mixture_of_other_formulas": [{"formula": "RaS", "space_group": "Fm-3m", "share_of_atoms": 0.5, "formation_energy_eV_per_atom": -2.289, "structure_is_by_analogy": true}, {"formula": "SrS", "space_group": "Fm-3m", "share_of_atoms": 0.5, "formation_energy_eV_per_atom": -2.489, "structure_is_from": "the Materials Project"}], "energy_above_that_mixture_meV_per_atom": 28}, "structure": {"cell": {"a": 4.442, "c": 21.962}, "sites": [["Ra", "3a", 0, 0, 0], ["Sr", "3b", 0, 0, 0.5], ["S", "6c", 0, 0, 0.2428]], "relaxed_in": "r²SCAN+rVV10", "before_relaxation": {"source": "a guess, made by putting other elements into another crystal's structure, with its cell estimated from like compounds, by learned potentials and a fit to DFT's volumes", "space_group": "R-3m", "cell": {"a": 4.437, "c": 21.792}, "sites": [["Ra", "3a", 0, 0, 0], ["Sr", "3b", 0, 0, 0.5], ["S", "6c", 0, 0, 0.2422]]}}, "notes_on_the_results": {"notes": ["Through its 6 S, Ra shares edges with 6 Ra and 6 Sr, and corners with 6 Sr. Through its 6 S, Sr shares edges with 6 Ra and 6 Sr, and corners with 6 Ra.", "The relaxed crystal is itself among the listed phases, one built by analogy with a form of BaSrS₂.", "No moments survive from a start with parallel spins.", "The band gap is indirect, from Γ to the zone-boundary point k = (0, 0.5, 1). The least direct gap lies at the zone-boundary point k = (0, 0.5, 1). Here k is in the reciprocal axes of the conventional cell."]}, "run_times": {"relaxation_and_ground_state": ["The learned potential PET-MAD, first guess at the structure, which DFT may not use (4 atoms): 18 s on 4 vCPUs (Intel Xeon).", "r²SCAN+rVV10 single point, 3 runs (4 atoms): from 8 s (338 k-points) to 18 s (108 k-points, spin-polarised) on 4 vCPUs (Intel Xeon), summing to 35 s.", "r²SCAN+rVV10 relaxation (4 atoms, 108 k-points, 4 steps): 30 s on 4 vCPUs (Intel Xeon).", "r²SCAN+rVV10 single point with band energies, 2 runs (4 atoms, 108 k-points): 10 s (bands at 8 k-points) and 11 s (bands at 69 k-points) on 4 vCPUs (Intel Xeon).", "r²SCAN+rVV10+SOC single point with band energies (4 atoms, 49 k-points, bands at 10 k-points): 25 s on 4 vCPUs (Intel Xeon).", "Together these used 8.6 vCPU-minutes."]}}